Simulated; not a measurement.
{"series": "the step H in the O vacancy → the vacancy + H on a nearby anion, in a cell of charge +1, at the O vacancy of amorphous ZrO₂ in a stack of amorphous ZrO₂ on amorphous Al₂O₃, by its depth at interface 1, amorphous ZrO₂ under amorphous Al₂O₃", "what_changes": "its depth, and with it the local bonds and strain, which differ from site to site", "about": "These values are gathered from the members' own records, and the series may have further members that aren't given here. A pair of members is compared in the methods that have both. The methods disagree on it if two put it in opposite orders, each by more than any stated margin, and it's otherwise too close to tell if one is within that margin. Signs are counted likewise. A percentage is null where the mean size is within the margin. Agreement between methods doesn't show that they're right.", "quantities": [{"quantity": "the barrier from the start, in eV", "methods_and_checks": ["Plane-wave PAW DFT, with waves that fade out about a cutoff of 510 eV and end at 561, the one k-point (¼, ¼, ¼) and 0.01 eV of Gaussian smearing. A learned potential proposed each route, and r²SCAN and HSE06 each relaxed its ends and its elastic band, unless a member's note says otherwise. The other hybrids are single points on HSE06's path, and the other functionals on r²SCAN's. Each member has its own lowest route, so the partner atoms can differ, as well as what the series changes. A route has a start and an end. Each is this route's own local minimum, with the reactants or the products side by side, and their lowest form can lie well under it. Against 10 measured activation energies of H₂'s reaction with dangling bonds and of the H's loss, with zero-point terms, HSE06 was 0.35 eV off on average (16% of their size). That missed our marks, but beat predicting no change between like cases. The others' mean misses were: HISS 0.36 eV (17%), r²SCAN 0.39 eV (18%). At the Si and Ge of a channel, its barriers counted from H₂ in the gas were on average 0.33 eV too low (21%), and its energies to free an H atom 0.48 eV too high (18%). Some of the measured barriers count from H₂ dissolved in the oxide, which could move that first error by 0.1 eV (6%) either way. Those are all in Si, SiGe, SiC or SiO₂, and no other material's, passivant's or step's energy was checked."], "members": [{"member": "at a depth of -0.1 Å (O221, which was bonded to two Zr and one Al)", "note": "The two paths differ in whether Zr15–H251 changes, so some of the functionals' spread may come from that.", "HSE06": 2.1, "HISS": 2.3, "r²SCAN": 2.24}, {"member": "at a depth of 0.6 Å (O210, which was bonded to three Zr)", "note": "The two paths differ in whether Zr17–H251 changes, so some of the functionals' spread may come from that.", "HSE06": 2.47, "HISS": 2.61, "r²SCAN": 2.52}, {"member": "at a depth of 1.8 Å (O50, which was bonded to four Zr)", "note": "In HSE06 and r²SCAN the program warned that an end may lie above its minimum, which would make the barrier from it too low. In HSE06 the path dips at least 0.09 eV under its start on that side of the top, so the barrier from that dip is higher. In r²SCAN another route's end, with the products placed otherwise, lies 0.48 eV under this one's, so the barrier from there is that much higher. The two paths differ in whether Zr9–O237 changes, so some of the functionals' spread may come from that.", "HSE06": 3.15, "HISS": 3.38, "r²SCAN": 3.13}, {"member": "at a depth of 5.4 Å (O56, which was bonded to three Zr)", "note": "The two paths differ in whether Zr36–O184, Zr31–O99 and Zr36–O52 change, so some of the functionals' spread may come from that.", "HSE06": 2.11, "HISS": 2.34, "r²SCAN": 2.07}], "agreement": {"margin": 0.05, "all methods": {"on_each_member's_sign": {"agree": 4, "disagree": 0}, "on_each_pair's_order": {"agree": 5, "disagree": 0, "too_close_to_tell": 1}}, "HISS against HSE06": {"on_each_member's_sign": {"agree": 4, "disagree": 0}, "on_each_pair's_order": {"agree": 5, "disagree": 0, "too_close_to_tell": 1}, "mean_difference": 0.2, "mean_absolute_difference_as_percent_of_the_mean_size": 8.1, "mean_absolute_difference_in_changes_between_members_as_percent_of_their_mean_size": 8.5}, "r²SCAN against HSE06": {"on_each_member's_sign": {"agree": 4, "disagree": 0}, "on_each_pair's_order": {"agree": 5, "disagree": 0, "too_close_to_tell": 1}, "mean_difference": 0.0325, "mean_absolute_difference_as_percent_of_the_mean_size": 2.5, "mean_absolute_difference_in_changes_between_members_as_percent_of_their_mean_size": 17.4}}}, {"quantity": "the reverse barrier, in eV", "methods_and_checks": ["Plane-wave PAW DFT, with waves that fade out about a cutoff of 510 eV and end at 561, the one k-point (¼, ¼, ¼) and 0.01 eV of Gaussian smearing. A learned potential proposed each route, and r²SCAN and HSE06 each relaxed its ends and its elastic band, unless a member's note says otherwise. The other hybrids are single points on HSE06's path, and the other functionals on r²SCAN's. Each member has its own lowest route, so the partner atoms can differ, as well as what the series changes. A route has a start and an end. Each is this route's own local minimum, with the reactants or the products side by side, and their lowest form can lie well under it. Against 10 measured activation energies of H₂'s reaction with dangling bonds and of the H's loss, with zero-point terms, HSE06 was 0.35 eV off on average (16% of their size). That missed our marks, but beat predicting no change between like cases. The others' mean misses were: HISS 0.36 eV (17%), r²SCAN 0.39 eV (18%). At the Si and Ge of a channel, its barriers counted from H₂ in the gas were on average 0.33 eV too low (21%), and its energies to free an H atom 0.48 eV too high (18%). Some of the measured barriers count from H₂ dissolved in the oxide, which could move that first error by 0.1 eV (6%) either way. Those are all in Si, SiGe, SiC or SiO₂, and no other material's, passivant's or step's energy was checked."], "members": [{"member": "at a depth of -0.1 Å (O221, which was bonded to two Zr and one Al)", "note": "The two paths differ in whether Zr15–H251 changes, so some of the functionals' spread may come from that.", "HSE06": 0.12, "HISS": 0.17, "r²SCAN": 0.06}, {"member": "at a depth of 0.6 Å (O210, which was bonded to three Zr)", "note": "The two paths differ in whether Zr17–H251 changes, so some of the functionals' spread may come from that.", "HSE06": 0.47, "HISS": 0.5, "r²SCAN": 0.46}, {"member": "at a depth of 1.8 Å (O50, which was bonded to four Zr)", "note": "In HSE06 and r²SCAN the program warned that an end may lie above its minimum, which would make the barrier from it too low. In HSE06 the path dips at least 0.09 eV under its start on that side of the top, so the barrier from that dip is higher. In r²SCAN another route's end, with the products placed otherwise, lies 0.48 eV under this one's, so the barrier from there is that much higher. The two paths differ in whether Zr9–O237 changes, so some of the functionals' spread may come from that.", "HSE06": 0.23, "HISS": 0.24, "r²SCAN": 0.22}, {"member": "at a depth of 5.4 Å (O56, which was bonded to three Zr)", "note": "The two paths differ in whether Zr36–O184, Zr31–O99 and Zr36–O52 change, so some of the functionals' spread may come from that.", "HSE06": 0.15, "HISS": 0.2, "r²SCAN": 0.07}], "agreement": {"margin": 0.05, "all methods": {"on_each_member's_sign": {"agree": 4, "disagree": 0}, "on_each_pair's_order": {"agree": 4, "disagree": 0, "too_close_to_tell": 2}}, "HISS against HSE06": {"on_each_member's_sign": {"agree": 4, "disagree": 0}, "on_each_pair's_order": {"agree": 4, "disagree": 0, "too_close_to_tell": 2}, "mean_difference": 0.035, "mean_absolute_difference_as_percent_of_the_mean_size": 14.4, "mean_absolute_difference_in_changes_between_members_as_percent_of_their_mean_size": 12.4}, "r²SCAN against HSE06": {"on_each_member's_sign": {"agree": 4, "disagree": 0}, "on_each_pair's_order": {"agree": 5, "disagree": 0, "too_close_to_tell": 1}, "mean_difference": -0.04, "mean_absolute_difference_as_percent_of_the_mean_size": 16.5, "mean_absolute_difference_in_changes_between_members_as_percent_of_their_mean_size": 23.0}}}, {"quantity": "the reaction energy, in eV", "methods_and_checks": ["Plane-wave PAW DFT, with waves that fade out about a cutoff of 510 eV and end at 561, the one k-point (¼, ¼, ¼) and 0.01 eV of Gaussian smearing. A learned potential proposed each route, and r²SCAN and HSE06 each relaxed its ends and its elastic band, unless a member's note says otherwise. The other hybrids are single points on HSE06's path, and the other functionals on r²SCAN's. Each member has its own lowest route, so the partner atoms can differ, as well as what the series changes. A route has a start and an end. Each is this route's own local minimum, with the reactants or the products side by side, and their lowest form can lie well under it. Against 10 measured activation energies of H₂'s reaction with dangling bonds and of the H's loss, with zero-point terms, HSE06 was 0.35 eV off on average (16% of their size). That missed our marks, but beat predicting no change between like cases. The others' mean misses were: HISS 0.36 eV (17%), r²SCAN 0.39 eV (18%). At the Si and Ge of a channel, its barriers counted from H₂ in the gas were on average 0.33 eV too low (21%), and its energies to free an H atom 0.48 eV too high (18%). Some of the measured barriers count from H₂ dissolved in the oxide, which could move that first error by 0.1 eV (6%) either way. Those are all in Si, SiGe, SiC or SiO₂, and no other material's, passivant's or step's energy was checked."], "members": [{"member": "at a depth of -0.1 Å (O221, which was bonded to two Zr and one Al)", "note": "The two paths differ in whether Zr15–H251 changes, so some of the functionals' spread may come from that.", "HSE06": 1.98, "HISS": 2.13, "r²SCAN": 2.18}, {"member": "at a depth of 0.6 Å (O210, which was bonded to three Zr)", "note": "The two paths differ in whether Zr17–H251 changes, so some of the functionals' spread may come from that.", "HSE06": 1.99, "HISS": 2.11, "r²SCAN": 2.06}, {"member": "at a depth of 1.8 Å (O50, which was bonded to four Zr)", "note": "In HSE06 and r²SCAN the program warned that an end may lie above its minimum, which would make the barrier from it too low. In HSE06 the path dips at least 0.09 eV under its start on that side of the top, so the barrier from that dip is higher. In r²SCAN another route's end, with the products placed otherwise, lies 0.48 eV under this one's, so the barrier from there is that much higher. The two paths differ in whether Zr9–O237 changes, so some of the functionals' spread may come from that.", "HSE06": 2.92, "HISS": 3.14, "r²SCAN": 2.91}, {"member": "at a depth of 5.4 Å (O56, which was bonded to three Zr)", "note": "The two paths differ in whether Zr36–O184, Zr31–O99 and Zr36–O52 change, so some of the functionals' spread may come from that.", "HSE06": 1.96, "HISS": 2.14, "r²SCAN": 1.99}], "agreement": {"margin": 0.05, "all methods": {"on_each_member's_sign": {"agree": 4, "disagree": 0}, "on_each_pair's_order": {"agree": 3, "disagree": 0, "too_close_to_tell": 3}}, "HISS against HSE06": {"on_each_member's_sign": {"agree": 4, "disagree": 0}, "on_each_pair's_order": {"agree": 3, "disagree": 0, "too_close_to_tell": 3}, "mean_difference": 0.168, "mean_absolute_difference_as_percent_of_the_mean_size": 7.6, "mean_absolute_difference_in_changes_between_members_as_percent_of_their_mean_size": 11.4}, "r²SCAN against HSE06": {"on_each_member's_sign": {"agree": 4, "disagree": 0}, "on_each_pair's_order": {"agree": 3, "disagree": 0, "too_close_to_tell": 3}, "mean_difference": 0.0725, "mean_absolute_difference_as_percent_of_the_mean_size": 3.5, "mean_absolute_difference_in_changes_between_members_as_percent_of_their_mean_size": 23.2}}}]}